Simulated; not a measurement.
{"formula": "La6Mg23Sb", "space_group": "Fm-3m", "property": "surface energy and work function", "of": {"face": "(1 1 0)", "terminations": ["half a plane of Mg, with 2 La at 0.63 Å beneath it as cut", "half a plane of Mg, with La2Mg11Sb at 1.62 Å beneath it as cut"]}, "method": {"name": "r²SCAN on a slab", "program": "dft", "known_error": "In our r²SCAN tests, work functions were 0.2 eV too low on average and up to 0.7 (37 faces of 16 crystals), and five elements' mean surface energies within 21% of measurement; compounds' are untested."}, "notes": ["The surface stress is rough: in our test on one face of a metal, it went from 0.8 to 1.9 N/m with the mesh and the thickness.", "The cut leaves half of one plane on each side, and a face that ends in a whole plane can have very different values.", "The slab's two sides differ, so its energy and stress are their means, and any pair of numbers is in the order of the terminations.", "The slab is bare and stoichiometric. A learned potential (PET-OMat) chose its cut and starting positions, from which r²SCAN relaxed it, with its middle held. A reconstruction may have been missed, and no other thickness was tried.", "The values leave out spin–orbit coupling."], "structure": {"cell": {"a": 14.712}, "sites": [["La", "24e", 0.2832, 0, 0], ["Mg", "4a", 0, 0, 0], ["Mg", "24d", 0, 0.25, 0.25], ["Mg", "32f", 0.1239, 0.1239, 0.1239], ["Mg", "32f", 0.328, 0.328, 0.328], ["Sb", "4b", 0.5, 0.5, 0.5]], "relaxed_in": "r²SCAN", "starting_structure": "a measured one from the Crystallography Open Database", "slab": {"atoms": 60, "thickness_A": 10.4, "surface_cell": {"a": 10.4, "b": 14.71, "gamma": 90.0}}}, "values": {"mean_surface_energy_J_per_m2": 0.92, "work_function_eV": [3.34, 3.63], "mean_tensile_surface_stress_averaged_over_directions_N_per_m": 0.5, "outer_atoms_move_out_from_slab_middle_A": [{"Mg": -0.17}, {"Mg": -0.15}]}, "ground_state": {"method": "r²SCAN", "program": "dft", "energy_above_hull_meV_per_atom": 0, "magnetic_order": "none"}, "notes_on_the_results": {"notes": ["The cut breaks 16.3 Mg–Mg (3.01 to 3.25 Å), 15.0 La–Mg (3.48 to 3.71 Å) and 1.3 La–Sb (3.19 Å) bonds per nm², besides 2.6 Mg–Mg (3.65 Å) contacts, for the two new faces together.", "Another cut of this face gives 0.9 J/m², as the mean of its two sides."]}, "run_times": {"this_property": ["The learned potential PET-OMat, first guess at the structure, which DFT may not use (30 atoms): 7 s on 4 vCPUs (AMD EPYC).", "The learned potential PET-OMat, screening and relaxations of candidate slabs, 4 runs: from 41 s (at most 112 atoms, 1 face) to 2.4 min (at most 192 atoms, 4 faces) on 16 vCPUs, summing to 5.2 min.", "r²SCAN relaxation in a fixed cell, 6 runs (60 atoms, cell with vacuum): from 44 s (16 k-points, 5 steps) to 4.0 min (12 k-points, 5 steps) on 16 vCPUs, summing to 12 min.", "r²SCAN single point, 9 runs: from 71 s (60 atoms, 36 k-points, cell with vacuum) to 3.9 min (30 atoms, 312 k-points) on 16 vCPUs (Intel Xeon), summing to 23 min.", "Together these used 11 vCPU-hours.", "These runs were for 6 cuts of its faces together."]}}